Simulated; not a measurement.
{"reaction": "PH2(OMe) → PH3 + HCHO", "what": "β-Hydride elimination from OMe in methoxyphosphine, in the gas", "ligands": {"OMe": "methoxo"}, "about": "Each species is calculated as one uncharged molecule in vacuum, in its lowest form found, whatever its form in a real solid, liquid or vapour. Molecules are chosen to fill series, and some have never been made.", "series": ["β-Hydride elimination from OMe in MH2(OMe), in the gas", "β-Hydride elimination from X in PH2X, in the gas"], "method": {"program": "The DFT code, in Gaussian basis sets, with all electrons and scalar relativity (X2C).", "structures": "Shapes, conformers and spins were searched with the learned potential OrbMol-v2. The lowest few of each spin were then relaxed in PBE0-D3(BJ), which also gave the harmonic vibrations. That used x2c-TZVPPall on C and H, and the energies' basis on other atoms.", "energies": "Single points on those structures, each with a search for lower electronic states, in x2c-TZVPPall (quadruple zeta from K on) with added diffuse functions, and with no counterpoise correction. Open shells are unrestricted, and so is a singlet where that lowers it. Each species has the spin that is lowest in ωB97M-V, which is the main method. ωB97M(2) is a double hybrid.", "CCSD(T)": "On restricted Hartree–Fock orbitals, in x2c-TZVPPall, plus MP2's change on going to x2c-QZVPPall with added diffuse functions. Hf to Hg instead have cc-pwCVTZ-PP and cc-pwCVQZ-PP, with core potentials. The valence is correlated, with any shells just under it, and the rest is frozen. It isn't extrapolated to a complete basis.", "thermal_terms": "An ideal gas at 1 bar, of rigid rotors with PBE0-D3(BJ)'s unscaled harmonic vibrations. The entropy of modes under about 100 cm⁻¹ is damped by Grimme's formula. Only one conformer counts, so entropies and free energies of floppy molecules are rough. All the methods share these terms, and the spin–orbit shift.", "charges_and_bond_orders": "Intrinsic charges and spin populations come from the DFT code's own form of intrinsic atomic orbitals, and bond orders are Wiberg–Mayer indices in similar orbitals.", "spin_orbit_coupling": "Only degenerate radicals' first-order lowering is counted, from their PBE0 orbitals, or for a free atom from the DFT code's built-in PBE atom."}, "check_against_measurements": "This kind of step is unchecked, as the check had no such case. On 16 measured enthalpies of reductive elimination (of H2, CH4, SiH4 or a halogen, mostly from groups 13 and 14), ωB97M-V is off by a mean of 11 kJ/mol (3.7%), and passes the marks that were set beforehand.", "check_of_the_search": "Of 139 random reactions that were searched again, with 2.5 times the effort and other random starts, 0 of 263 species and 2 of 32 saddles came out over 4 kJ/mol lower. The largest fall in a barrier was 41 kJ/mol (13%). The reaction enthalpies moved by a mean of 0.1 kJ/mol (0.04%). That leaves out 1 whose repeat hadn't ended.", "products_less_reactants": {"enthalpy_at_298_K_kJ_per_mol": {"ωB97M-V": 84.1, "PBE0-D3(BJ)": 89.0, "r²SCAN-D4": 84.4, "ωB97M(2)": 81.5, "CCSD(T)": 78.4}, "agreement": "The 5 values agree on its sign. They span 11 kJ/mol, or 13% of ωB97M-V's.", "its_parts_kJ_per_mol": {"ωB97M-V electronic energy": 103.0, "spin–orbit shift": 0.0, "PBE0-D3(BJ) zero-point energy": -24.5, "heating to 298 K": 5.6}, "PBE0-D3(BJ)_entropy_at_298_K_J_per_mol_K": 146, "ωB97M-V_Gibbs_energy_at_1_bar_kJ_per_mol": {"298 K": 41, "500 K": 11, "700 K": -18}, "D3(BJ)_dispersion's_part_of_PBE0's_value_kJ_per_mol": 5.5}, "barrier": {"path": "One step, in the reactant's spin, in which a hydrogen moves from the ligand's β carbon to the centre, through a four-membered ring. No other mechanism was searched, and one may be faster.", "search": "It's the lowest found in 16 tries with the learned potential OrbMol-v2, refined in PBE0-D3(BJ). It was followed downhill to both sides in PBE0-D3(BJ) too.", "check_against_measurements": "This reaction counts as unchecked, as the check had too few cases like it. A check on 9 measured activation energies (of β-hydride elimination from alkyls of B, Al and Ga, and of the decay of SiH4, Si2H6 and GeH4) missed its marks, as only 5 gave a saddle in PBE0. With ωB97M-V added for such saddles, 9 of the same cases give one, and ωB97M-V is off by a mean of 10 kJ/mol (6.3%), and most on Si2H6, whose saddle lies under its products. Its changes between like molecules are 83% off, and too few are clear for a verdict.", "from_the_separate_reactants_to_the_saddle_without_tunnelling": {"enthalpy_at_298_K_kJ_per_mol": {"ωB97M-V": 318.6, "PBE0-D3(BJ)": 297.0, "r²SCAN-D4": 285.0, "ωB97M(2)": 318.6, "CCSD(T)": 309.6}, "agreement": "The 5 values agree on its sign. They span 34 kJ/mol, or 11% of ωB97M-V's.", "its_parts_kJ_per_mol": {"ωB97M-V electronic energy": 333.4, "spin–orbit shift": 0.0, "PBE0-D3(BJ) zero-point energy": -13.2, "heating to 298 K": -1.6}, "PBE0-D3(BJ)_entropy_at_298_K_J_per_mol_K": -7, "ωB97M-V_Gibbs_energy_at_1_bar_kJ_per_mol": {"298 K": 321, "500 K": 322, "700 K": 323}, "D3(BJ)_dispersion's_part_of_PBE0's_value_kJ_per_mol": -0.2}, "saddle_in_PBE0-D3(BJ)": {"imaginary_wavenumber_cm⁻¹": 1074, "breaking": [{"bond": "C–H", "length_Å": 1.95, "order": 0.13}, {"bond": "P–O", "length_Å": 1.573, "order": 0.83}], "forming": [{"bond": "P–H", "length_Å": 1.438, "order": 0.76}], "moving_hydrogen's_intrinsic_charge_e": 0.07, "centre's_intrinsic_charge_e": 0.89, "atoms_Å": "P 0.000 0.000 0.000; H -0.158 -1.367 -0.282; H -1.207 0.545 -0.598; C 2.124 -0.094 -0.188; O 1.096 0.713 -0.874; H 2.945 0.551 0.117; H 2.439 -0.915 -0.829; H 0.768 -0.082 1.213"}}, "rates": {"method": "Transition-state theory for this one path, with no tunnelling or recrossing. It's capped where the step or its reverse would outrun the collisions of hard spheres 5 Å across. It's the forward rate alone, in the high-pressure limit, so a small molecule at a reactor's pressure can be far slower, and a surface far faster. The rates aren't checked against measurements, and an error of 10 kJ/mol changes one 8-fold at 300 °C. The methods share their entropies, whose error can be tenfold too, and isn't in the spread.", "200 °C": {"log10_of_the_rate_per_s": {"ωB97M-V": -22.5, "PBE0-D3(BJ)": -20.1, "r²SCAN-D4": -18.8, "ωB97M(2)": -22.5, "CCSD(T)": -21.5}, "spread_across_methods_in_powers_of_ten": 3.7, "in_ωB97M-V": {"set_by": "the saddle", "ΔH_kJ_per_mol": 318, "log10_of_the_prefactor_of_exp(−ΔH/RT)_per_s": 12.6}}, "300 °C": {"log10_of_the_rate_per_s": {"ωB97M-V": -16.3, "PBE0-D3(BJ)": -14.3, "r²SCAN-D4": -13.2, "ωB97M(2)": -16.3, "CCSD(T)": -15.5}, "spread_across_methods_in_powers_of_ten": 3.1, "in_ωB97M-V": {"set_by": "the saddle", "ΔH_kJ_per_mol": 318, "log10_of_the_prefactor_of_exp(−ΔH/RT)_per_s": 12.7}}, "400 °C": {"log10_of_the_rate_per_s": {"ωB97M-V": -11.9, "PBE0-D3(BJ)": -10.2, "r²SCAN-D4": -9.3, "ωB97M(2)": -11.9, "CCSD(T)": -11.2}, "spread_across_methods_in_powers_of_ten": 2.6, "in_ωB97M-V": {"set_by": "the saddle", "ΔH_kJ_per_mol": 318, "log10_of_the_prefactor_of_exp(−ΔH/RT)_per_s": 12.8}}}, "species": [{"species": "PH2(OMe)", "name": "methoxyphosphine", "formula": "CH5OP", "spin": "singlet", "starts_relaxed": {"by the learned potential": 24, "by DFT, until clearly higher": 3}, "in_PBE0-D3(BJ)": {"bonds_to_the_centre": [{"ligand": "H", "count": 2, "distances_Å": {"P–H": 1.433}, "bond_order": 0.94, "relaxed_force_constant_N_per_m": 305, "ligand's_intrinsic_charge_e": -0.05}, {"ligand": "OMe", "count": 1, "distances_Å": {"P–O": 1.635}, "bond_order": 0.86, "relaxed_force_constant_N_per_m": 438, "ligand's_intrinsic_charge_e": -0.38}], "angles_degrees": {"H–P–H": [91], "H–P–O": [100]}, "centre's_charge_e": {"intrinsic": 0.49, "Bader": 1.82}, "dipole_moment_D": 1.84, "highest_filled_level_eV": -7.52, "orbital_gap_eV": 7.14, "zero_point_energy_kJ_per_mol": 157.4, "entropy_at_298_K_J_per_mol_K": 283, "strongest_harmonic_infrared_bands_[cm⁻¹,km/mol]": [[763, 71], [972, 63], [1116, 175], [2310, 201], [3016, 40]], "atoms_Å": "P 0.000 0.000 0.000; H -0.263 -0.836 1.134; H 0.067 1.160 0.839; C 2.462 -0.274 0.901; O 1.594 -0.295 -0.213; H 2.453 0.711 1.381; H 3.467 -0.493 0.543; H 2.165 -1.027 1.638"}}, {"species": "PH3", "name": "phosphine", "formula": "H3P", "spin": "singlet", "starts_relaxed": {"by the learned potential": 16, "by DFT, until clearly higher": 3}, "in_PBE0-D3(BJ)": {"bonds_to_the_centre": [{"ligand": "H", "count": 3, "distances_Å": {"P–H": 1.419}, "bond_order": 1.0, "relaxed_force_constant_N_per_m": 334, "ligand's_intrinsic_charge_e": 0.01}], "angles_degrees": {"H–P–H": [93]}, "centre's_charge_e": {"intrinsic": -0.03, "Bader": 1.5}, "dipole_moment_D": 0.63, "highest_filled_level_eV": -7.89, "orbital_gap_eV": 7.65, "zero_point_energy_kJ_per_mol": 62.8, "entropy_at_298_K_J_per_mol_K": 210, "strongest_harmonic_infrared_bands_[cm⁻¹,km/mol]": [[1002, 17], [1131, 22], [2407, 29], [2418, 100]], "atoms_Å": "P 0.000 0.000 0.000; H 1.240 -0.593 -0.353; H 0.581 1.280 0.195; H 0.134 -0.353 1.368"}}, {"species": "HCHO", "name": "formaldehyde", "formula": "CH2O", "smiles": "C=O", "spin": "singlet"}], "run_times": ["search over shapes, conformers and spins, with the learned potential OrbMol-v2, 3 runs (4 to 8 atoms): 12 to 19 s each on 4 vCPUs (AMD EPYC, Intel Xeon).", "PBE0-D3(BJ) relaxations and vibrations, in the DFT code, 3 runs (4 to 8 atoms): 8 to 52 s each on 4 vCPUs (AMD EPYC).", "single points in four functionals, with PBE0's charges and bond orders, in the DFT code, 4 runs (4 to 8 atoms): 10 to 45 s each on 4 vCPUs (AMD EPYC).", "CCSD(T) in a triple-zeta basis, and MP2 in a quadruple-zeta one, in the DFT code, 2 runs (8 atoms): 16 to 19 s each on 8 vCPUs (AMD EPYC).", "CCSD(T) in a triple-zeta basis, and MP2 in a quadruple-zeta one, in the DFT code, 2 runs (4 atoms): 3 to 4 s each on 4 vCPUs (AMD EPYC).", "search for the saddle point, with the learned potential OrbMol-v2 (8 atoms): 62 s on 4 vCPUs (AMD EPYC).", "PBE0-D3(BJ) saddle search and vibrations, in the DFT code (8 atoms): 107 s on 4 vCPUs (AMD EPYC)."]}